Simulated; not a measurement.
{"formula": "BaGaSb", "space_group": "P3m1", "property": "electronic permittivity and Born charges", "method": {"name": "HSE06 perturbation theory, with the ions held, on the structure from r²SCAN+rVV10", "program": "dft", "known_error": "In our tests of HSE06 on 19 crystals without moments, the electronic permittivity was typically 2% from the measured one, and at worst 35% too low."}, "notes": ["The indices and the reflectance, at normal incidence, hold well below the gap and above the vibrations, and the polarisability is by Clausius and Mossotti's relation. A single permittivity is a mean over directions, and the single index and the reflectance follow from the mean electronic permittivity. The principal indices are listed lowest first, and the birefringence is their spread.", "Tensors have x along a and y in the plane of a and b, and a Born tensor is that of the atom at its site's listed position, with a row for each direction of the field.", "The structure's stability wasn't tested in HSE06.", "The values leave out spin–orbit coupling."], "caution": "Some of these results are doubtful; see the notes after them.", "structure": {"cell": {"a": 4.557, "c": 5.302}, "sites": [["Ba", "1a", 0, 0, 0], ["Ga", "1b", "1/3", "2/3", 0.3628], ["Sb", "1c", "2/3", "1/3", 0.5585]], "relaxed_in": "r²SCAN+rVV10", "starting_structure": "a calculated one from the Alexandria database"}, "values": {"electronic_permittivity": 18.9, "refractive_index": 4.35, "principal_refractive_indices": [3.691, 4.645, 4.645], "birefringence": 0.955, "reflectance_below_the_gap": 0.392, "electronic_polarisability_Å3_per_formula_unit": 19.5, "electronic_permittivity_tensor": [[21.6, 0, 0], [0, 21.6, 0], [0, 0, 13.6]], "born_charges_e": [{"site": "Ba", "mean": 2.3, "tensor": [[1.95, 0, 0], [0, 1.95, 0], [0, 0, 3.0]]}, {"site": "Ga", "mean": 1.01, "tensor": [[1.88, 0, 0], [0, 1.88, 0], [0, 0, -0.75]]}, {"site": "Sb", "mean": -3.31, "tensor": [[-3.83, 0, 0], [0, -3.83, 0], [0, 0, -2.26]]}]}, "ground_state": {"method": "r²SCAN+rVV10", "program": "dft", "energy_above_hull_meV_per_atom": 60, "magnetic_order": "none"}, "notes_on_the_results": {"notes": ["Where the gap without exact exchange is narrow or closed, as it is here, HSE06's electronic permittivity can be far off.", "The remaining notes are on the crystal's structure and ground state.", "In r²SCAN+rVV10, a gap as narrow as this crystal's is often half the real one, or less."]}, "run_times": {"this_property": ["HSE06 single point (3 atoms, 100 k-points): 7 s on 16 vCPUs (AMD EPYC).", "HSE06 DFPT permittivity and Born charges with their ground state (3 atoms, 100 k-points, 3,072-point k-mesh for the field's response in a reduced basis, 6,400-point k-mesh for the sum of the electric susceptibility, 3×3×3 k-mesh for the exact exchange in that response): 19 min on 16 vCPUs (AMD EPYC).", "Together these used 5.0 vCPU-hours."]}}